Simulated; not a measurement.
{"material": "amorphous Si₆₈N₂₄O₈ at 2.502 g/cm³", "family": "covalent amorphous films", "design": {"base": "Si", "second": "N", "second_percent": 24, "third": "O", "third_percent": 8, "fourth": null, "fourth_percent": 0, "packing": 97}, "nominal_atomic_percent": {"N": 24.0, "O": 8.0, "Si": 68.0}, "method": "One cell of this glass, which learned potentials quenched from the melt and DFT then relaxed. One cell's values scatter about the glass's. Springs hindered gas molecules from forming while it was hot, and where there is Si they also hinder any O from bonding to C or H. The density is an input. So fast a quench leaves far more dangling bonds than a real film has, and the composition may really crystallise or unmix. VASP then calculated the cells in r²SCAN+rVV10 at one k-point, without spin. A cell counts as relaxed if no force is over 0.15 eV/Å. A learned potential proposes how the ions follow a strain or a field, and directions in which it slides are pinned. That can leave one cell's modulus a fifth too high. The moduli are Voigt's averages, an upper bound. Neighbours are counted within 0.4 Å of the sum of their covalent radii but not across four-membered rings, and their means are over the atoms other than hydrogen. The mean bond length averages each kind of bond's median, and leaves out bonds to hydrogen. The formation energy is from the elements' crystals and molecules, whose runs had their own cutoff and k-meshes, with no correction. The electrons' responses are plain r²SCAN's. The spectrum is of independent electrons on a finer mesh, with the empty bands raised by HSE06's shift. The index is at 633 nm, from ε∞ in a finite field, with that spectrum's dispersion. A defect's absorption can pull a cell's index below √ε∞.", "check_against_measurements": {"summary": "Against measurements on deposited films, at their measured densities, this method's mean error, and its root-mean-square error in a change, were: Young's modulus 15% high and 31% (9 cases, and 4 with no value); index 31% high and 76% (10 cases, and 7 with no value); dielectric constant κ 4% low and 23% (13 cases, and 1 with no value). Over amorphous materials of all sorts, they were 1% high and 2% for 50 bond lengths, and 1% high and 13% for 53 coordination numbers. The index did no better than predicting no change. No formation energy or thermal conductivity was compared.", "properties": {"Young's modulus": {"bar": "missed, with an error in a change of 31%, against a bar of 22% and 143% for predicting no change", "least_change_taken_as_resolved": "37%"}, "dielectric constant κ": {"bar": "missed, with an error in a change of 23%, against a bar of 15% and 40% for predicting no change", "least_change_taken_as_resolved": "27%"}, "mean bond length": {"bar": "missed, with an error in a change of 2.7% among films, against a bar of 2% and 22% for predicting no change", "least_change_taken_as_resolved": "4%"}, "mean coordination number": {"bar": "missed, with an error in a change of 13% (15% among films), against a bar of 10% and 69% for predicting no change", "least_change_taken_as_resolved": "17%"}}, "failed": {"refractive index": "an error in a change of 76%, against a bar of 3.5% and 18% for predicting no change"}}, "atoms_in_the_cell": {"N": 24, "O": 8, "Si": 68}, "density_g_per_cm3": 2.502, "youngs_modulus_gpa": 131.192, "mean_coordination": 3.56, "mean_bond_length_angstrom": 2.065, "formation_energy_ev_per_atom": -0.562, "pressure_gpa": -1.956, "bulk_modulus_gpa": 81.175, "shear_modulus_gpa": 53.302, "hse06_gap_between_levels_at_gamma_ev": 0.344, "failures": ["It gave no response to a field. Its ε∞ was very uneven or far too large, as a level in the gap can make it, and is left out."], "structure_from_the_learned_potential": {"cubic_cell_side_angstrom": 11.636, "positions_angstrom": {"N": [[4.221, 10.923, 11.163], [1.91, 6.392, 6.465], [5.176, 9.483, 1.792], [8.658, 9.751, 9.87], [2.058, 4.221, 8.17], [0.064, 9.402, 1.368], [11.587, 1.89, 11.293], [7.112, 1.851, 1.828], [3.752, 6.397, 8.852], [2.597, 10.255, 1.559], [5.605, 1.889, 4.211], [1.261, 11.065, 11.001], [10.035, 11.2, 0.074], [2.741, 1.68, 0.089], [11.465, 6.502, 1.007], [4.624, 0.622, 1.847], [5.577, 1.78, 11.098], [2.041, 1.599, 9.171], [11.338, 8.981, 10.324], [8.505, 1.809, 11.066], [2.616, 8.698, 10.404], [7.055, 11.109, 0.149], [3.563, 9.047, 7.661], [1.006, 6.798, 9.015]], "O": [[8.983, 2.917, 8.686], [10.286, 0.71, 9.331], [9.378, 0.916, 6.926], [7.974, 5.302, 4.846], [7.372, 2.929, 6.003], [11.414, 2.457, 7.834], [9.61, 4.212, 6.463], [7.932, 0.612, 4.798]], "Si": [[0.423, 3.353, 0.512], [9.995, 1.758, 8.136], [5.867, 8.327, 10.335], [3.463, 10.512, 4.739], [8.419, 8.366, 1.381], [2.737, 3.459, 0.121], [5.642, 10.035, 0.197], [5.591, 2.713, 9.561], [8.018, 3.127, 9.985], [1.682, 8.966, 4.404], [8.297, 2.862, 2.722], [8.21, 8.531, 3.814], [6.377, 11.015, 7.387], [10.908, 5.264, 11.499], [7.272, 9.372, 8.862], [8.55, 10.243, 11.547], [4.27, 3.991, 1.982], [3.875, 8.152, 9.206], [5.264, 6.135, 5.527], [4.931, 1.359, 7.614], [1.139, 10.169, 2.501], [7.265, 2.086, 4.621], [8.021, 5.117, 1.946], [4.296, 2.227, 5.319], [4.952, 7.927, 2.604], [1.138, 8.469, 9.49], [4.244, 0.895, 0.167], [8.463, 5.167, 11.206], [8.026, 4.408, 6.214], [11.275, 5.671, 9.173], [3.019, 3.866, 4.028], [9.914, 8.671, 9.398], [7.911, 7.449, 7.615], [5.726, 5.831, 1.678], [2.677, 7.211, 3.192], [5.094, 5.233, 9.264], [10.729, 2.465, 3.742], [2.994, 5.936, 5.134], [4.069, 10.696, 2.426], [0.933, 3.561, 2.763], [8.828, 6.285, 3.812], [0.377, 3.972, 7.625], [4.772, 9.54, 6.413], [0.536, 7.375, 5.935], [11.46, 10.245, 11.505], [0.802, 5.942, 2.405], [5.962, 8.16, 4.722], [5.487, 1.96, 2.499], [6.489, 5.613, 7.412], [2.702, 10.134, 11.43], [1.938, 9.907, 7.73], [2.26, 5.973, 8.118], [9.633, 9.658, 5.428], [2.814, 3.188, 9.336], [10.68, 7.999, 1.34], [10.142, 8.127, 7.093], [7.096, 1.209, 0.235], [10.982, 4.085, 5.497], [2.631, 0.584, 7.855], [6.261, 6.171, 11.064], [9.146, 6.525, 9.368], [0.244, 10.376, 5.696], [0.503, 0.472, 4.021], [10.074, 1.078, 10.91], [1.434, 1.111, 10.74], [8.378, 11.479, 6.172], [2.397, 0.861, 5.432], [11.102, 6.102, 4.304]]}}, "structure_relaxed_by_dft": {"cubic_cell_side_angstrom": 11.636, "positions_angstrom": {"N": [[4.2, 10.941, 11.183], [1.914, 6.441, 6.475], [5.143, 9.502, 1.791], [8.643, 9.763, 9.887], [2.11, 4.227, 8.209], [0.04, 9.402, 1.391], [11.562, 1.92, 11.283], [7.102, 1.879, 1.813], [3.763, 6.457, 8.843], [2.572, 10.296, 1.586], [5.629, 1.9, 4.205], [1.235, 11.073, 11.022], [10.012, 11.217, 0.082], [2.697, 1.677, 0.126], [11.511, 6.515, 0.979], [4.612, 0.646, 1.859], [5.54, 1.795, 11.088], [2.056, 1.59, 9.194], [11.309, 8.971, 10.362], [8.47, 1.825, 11.038], [2.604, 8.729, 10.412], [7.035, 11.12, 0.153], [3.563, 9.095, 7.677], [1.017, 6.811, 9.028]], "O": [[8.892, 2.87, 8.625], [10.253, 0.716, 9.334], [9.46, 0.891, 6.885], [8.086, 5.215, 4.821], [7.476, 2.888, 6.003], [11.41, 2.489, 7.893], [9.665, 4.281, 6.537], [7.931, 0.568, 4.792]], "Si": [[0.408, 3.375, 0.528], [9.985, 1.76, 8.131], [5.863, 8.356, 10.334], [3.483, 10.515, 4.752], [8.389, 8.308, 1.385], [2.729, 3.47, 0.116], [5.614, 10.059, 0.194], [5.471, 2.766, 9.535], [7.976, 3.148, 9.965], [1.732, 8.944, 4.378], [8.323, 2.852, 2.709], [8.189, 8.476, 3.833], [6.374, 11.038, 7.366], [10.915, 5.27, 11.493], [7.254, 9.414, 8.859], [8.537, 10.247, 11.579], [4.266, 4.026, 1.962], [3.873, 8.198, 9.22], [5.342, 5.768, 5.19], [4.934, 1.365, 7.586], [1.119, 10.176, 2.527], [7.299, 2.068, 4.606], [8.035, 5.098, 1.914], [4.285, 2.241, 5.273], [4.959, 7.944, 2.611], [1.12, 8.48, 9.514], [4.215, 0.917, 0.177], [8.48, 5.14, 11.196], [8.066, 4.394, 6.243], [11.282, 5.69, 9.161], [3.033, 3.93, 4.017], [9.874, 8.642, 9.447], [7.854, 7.435, 7.625], [5.754, 5.866, 1.684], [2.715, 7.186, 3.176], [5.145, 5.333, 9.185], [10.73, 2.445, 3.788], [3.041, 5.99, 5.161], [4.056, 10.727, 2.44], [0.922, 3.545, 2.78], [8.867, 6.236, 3.786], [0.431, 3.972, 7.647], [4.799, 9.521, 6.398], [0.483, 7.349, 5.961], [11.437, 10.262, 11.522], [0.856, 5.936, 2.373], [5.901, 8.022, 4.78], [5.48, 1.992, 2.493], [6.438, 5.637, 7.27], [2.684, 10.151, 11.455], [1.923, 9.947, 7.761], [2.283, 5.99, 8.129], [9.614, 9.585, 5.473], [2.907, 3.168, 9.378], [10.692, 7.987, 1.316], [10.126, 8.086, 7.151], [7.062, 1.228, 0.215], [10.997, 4.122, 5.522], [2.624, 0.594, 7.867], [6.28, 6.198, 11.03], [9.111, 6.487, 9.357], [0.26, 10.259, 5.732], [0.487, 0.426, 4.072], [10.047, 1.099, 10.915], [1.41, 1.119, 10.75], [8.411, 11.466, 6.171], [2.403, 0.845, 5.434], [11.149, 6.117, 4.259]]}}, "run_times": ["melt and quenches on learned NEPs in LAMMPS, and an anneal on PET-MAD-S 1.6, 6 runs (100 atoms): 3,524 to 4,497 s each on 4 vCPUs (AMD EPYC).", "r²SCAN+rVV10 relaxation in VASP, 6 runs (100 atoms): 404 to 1,437 s each on 16 vCPUs (AMD EPYC).", "r²SCAN response to a field in VASP, 4 runs (100 atoms): 1,629 to 5,036 s each on 16 vCPUs (AMD EPYC).", "r²SCAN response to a field in VASP (again, by damped steps, as the Born charges had missed their sum rule) (100 atoms): 1,912 s on 16 vCPUs (Intel Xeon).", "r²SCAN+rVV10 force constants in VASP, 4 runs (100 atoms): 609 to 1,153 s each on 16 vCPUs (AMD EPYC, Intel Xeon).", "r²SCAN+rVV10 elastic constants in VASP, 6 runs (100 atoms): 736 to 1,307 s each on 16 vCPUs (AMD EPYC, Intel Xeon).", "HSE06 levels in VASP, 4 runs (100 atoms): 98 to 134 s each on 16 vCPUs (AMD EPYC, Intel Xeon).", "r²SCAN optical spectrum in VASP, 4 runs (100 atoms): 384 to 528 s each on 16 vCPUs (AMD EPYC, Intel Xeon)."]}